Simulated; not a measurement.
{"formula": "La2Pt2Ga", "space_group": "C2/c", "property": "Bader charges", "method": {"name": "r²SCAN, with Bader's analysis of the density", "program": "our DFT code", "known_error": "In our tests on over 100 crystals, our DFT code's and VASP's mean charges of an element differed by 0.01 e in the median, and by about 0.3 e at most, in perchlorates, where our DFT code's match a calculation with all the electrons."}, "notes": ["A Bader charge is not an oxidation state: in a salt it's usually smaller, and in an alloy it also counts how the atoms share the space.", "Our own script averages the atoms' charges, and gives any maximum of the density on a bond between two like atoms of a non-metal or metalloid to those atoms.", "Electrons between the atoms, as in an electride, count as an atom's unless the density has a maximum there.", "The values leave out spin–orbit coupling."], "structure": {"cell": {"a": 9.959, "b": 5.753, "c": 8.25, "beta": 105.05}, "sites": [["La", "8f", 0.1501, 0.1442, 0.1516], ["Pt", "8f", 0.13, 0.3708, 0.5001], ["Ga", "4e", 0, 0.6542, 0.25]], "relaxed_in": "r²SCAN", "starting_structure": "a calculated one from the Alexandria database"}, "values": {"mean_charges_e": {"La": 1.44, "Pt": -1.33, "Ga": -0.22}, "mean_basin_volumes_Å3": {"La": 22.0, "Pt": 25.0, "Ga": 20.2}}, "ground_state": {"method": "r²SCAN", "program": "our DFT code", "energy_above_hull_meV_per_atom": 62, "magnetic_order": "none"}, "run_times": {"this_property": ["Our DFT code, r²SCAN single point with Bader charges (10 atoms, 405 k-points): 27 s on 16 vCPUs (Intel Xeon)."]}}